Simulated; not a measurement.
{"formula": "Ni4Rh2Cu3", "space_group": "C2/m", "property": "relaxed structure and formation energy", "method": {"name": "r²SCAN", "program": "dft", "known_error": "On magnetic metals in our tests, it missed measured formation enthalpies by 0.08 eV per atom and volumes by 2% on average. Its competing phases and elements may have used any of our builds. Put on one zero, their energies agreed within 0.13 meV per atom in nine of ten, but about one magnetic run in fifty ended in another state."}, "notes": ["A learned potential took the relaxation's first steps, and DFT finished it. No distortion of lower symmetry was looked for, except any that an order of spins or orbitals brings, so the crystal may be unstable against one.", "The hull is built from a list of measured and predicted phases of these elements, in the same method. Most of those were relaxed by a learned potential and then loosely by DFT, which in a few left the potential's cell as it was.", "In our tests the cohesive energies of 22 transition metals missed by 0.4 eV per atom on average, and a compound carries its elements' errors in proportion.", "The states at the Fermi level are averaged over about 0.1 eV.", "A label such as Ni1 counts that element's sites, in the structure's order.", "The formation energy is relative to ferromagnetic fcc Ni, fcc Rh and fcc Cu.", "Our list of phases has no other structure of this formula, so none was compared.", "The calculation leaves out spin–orbit coupling, which is strong on Rh, and can change or remove the moments, and with them the order and any gap.", "r²SCAN can give a metal moments that are too large, or that the real one lacks, and can choose the wrong order."], "values": {"formation_energy_eV_per_atom": 0.059, "energy_above_hull_meV_per_atom": 60, "cohesive_energy_eV_per_atom": 4.52, "band_gap_eV": 0.0, "states_at_fermi_level_per_eV_per_atom": 0.93, "unenhanced_sommerfeld_coefficient_mJ_per_K2_per_mol_of_atoms": 2.19, "density_g_per_cm3": 9.97, "volume_Å3_per_atom": 11.68, "magnetic_order": "ferromagnetic", "kind_of_order_is_decided_in_this_method": true, "net_moment_μB_per_formula_unit": 4.66, "dimensions_of_bonding": 3, "is_polar": false, "nearest_neighbours_Å": {"Ni–Cu": 2.47, "Ni–Ni": 2.47, "Ni–Rh": 2.52, "Rh–Cu": 2.53}, "neighbours": {"Ni1": "5 Ni (1 at 2.50, 2 at 2.54 and 2 at 2.56 Å), 4 Cu (2 at 2.51, 1 at 2.54 and 1 at 2.57 Å) and 3 Rh (2 at 2.52 and 1 at 2.54 Å) [cuboctahedron]", "Ni2": "5 Ni (2 at 2.47, 1 at 2.50 and 2 at 2.54 Å), 5 Cu (1 at 2.47, 2 at 2.51 and 2 at 2.58 Å) and 2 Rh at 2.57 and 2.59 Å [cuboctahedron]", "Rh": "5 Ni at 2.52 to 2.59 Å, 6 Cu (2 at 2.53, 2 at 2.58 and 2 at 2.60 Å) and 1 Rh at 2.65 Å [cuboctahedron]", "Cu1": "4 Rh at 2.53 Å, 6 Ni (2 at 2.54 and 4 at 2.58 Å) and 2 Cu at 2.57 Å [cuboctahedron]", "Cu2": "6 Ni (1 at 2.47, 4 at 2.51 and 1 at 2.57 Å), 2 Cu at 2.57 and 2.64 Å and 4 Rh (2 at 2.58 and 2 at 2.60 Å) [cuboctahedron]"}, "lowest_mixture_of_other_formulas": [{"formula": "Ni4Rh", "space_group": "I4/m", "share_of_atoms": 0.556, "formation_energy_eV_per_atom": -0.002, "structure_is_from": "Alexandria"}, {"formula": "Cu", "share_of_atoms": 0.333}, {"formula": "Rh", "share_of_atoms": 0.111}], "energy_above_that_mixture_meV_per_atom": 60}, "structure": {"cell": {"a": 10.85, "b": 3.58, "c": 5.721, "beta": 108.81}, "sites": [["Ni", "4i", 0.2226, 0, 0.3311], ["Ni", "4i", 0.3286, 0, 0.0021], ["Rh", "4i", 0.4414, 0, 0.6707], ["Cu", "2a", 0, 0, 0], ["Cu", "4i", 0.1155, 0, 0.6723]], "relaxed_in": "r²SCAN", "before_relaxation": {"source": "a calculated one from the Alexandria database", "space_group": "C2/m", "cell": {"a": 10.958, "b": 3.635, "c": 5.773, "beta": 108.74}, "sites": [["Ni", "4i", 0.2224, 0, 0.331], ["Ni", "4i", 0.329, 0, 0.0015], ["Rh", "4i", 0.4413, 0, 0.6698], ["Cu", "2a", 0, 0, 0], ["Cu", "4i", 0.1157, 0, 0.6728]]}}, "run_times": {"relaxation_and_ground_state": ["The learned potential PET-OMat, first guess at the structure, which DFT may not use (9 atoms): 16 s on 4 vCPUs (AMD EPYC).", "r²SCAN single point, 2 runs (9 atoms): 16 s (100 k-points, spin-polarised) and 16 s (360 k-points, light settings) on 4 vCPUs (Intel Xeon).", "r²SCAN single point, 33 runs (spin-polarised): from 9 s (9 atoms, 360 k-points, light settings) to 2.1 min (18 atoms, 180 k-points, light settings) on 16 vCPUs, summing to 23 min.", "r²SCAN relaxation, 3 runs (spin-polarised): from 29 s (9 atoms, 392 k-points, 5 steps) to 2.6 min (18 atoms, 192 k-points, 4 steps) on 16 vCPUs (Intel Xeon), summing to 5.1 min.", "r²SCAN single point, 4 runs (spin-polarised, light settings): from 2.3 min (9 atoms, 360 k-points) to 5.6 min (18 atoms, 180 k-points) on 16 vCPUs (Intel Xeon), summing to 14 min.", "r²SCAN single point with band energies, 2 runs (9 atoms, 972 k-points, bands at 293 k-points, spin-polarised): 26 to 51 s each on 16 vCPUs.", "Together these used 12 vCPU-hours."]}}